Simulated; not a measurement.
{"formula": "Sr3IrAu", "space_group": "C2/m", "property": "orbital make-up of the electronic states", "method": {"name": "r²SCAN, with Löwdin's projections of the states", "program": "our DFT code", "known_error": "In our tests on 61 crystals, our DFT code and VASP agreed within 0.05 eV on a centre and 1 point on a share nine times in ten, but another choice of orbitals often changes a share by 10 to 60% of itself, and typically moves a centre by 0.1 eV, or by 0.3 for an early metal's d and 0.7 for a metal's p."}, "notes": ["Our DFT code projects the states on free atoms' orbitals, made orthogonal by Löwdin's method, and our own script averages over energy, so counts and shares are approximate.", "A shell's centre is the mean energy of the middle 80% of its filled states, over all its element's atoms, and its marks are the means around their 10% and 90% points. Its count includes its share of the bonds, so a formally empty shell has one too.", "Energies are from the Fermi level, and states are counted down to −12 eV. A shell may have gaps between its marks, so its centre is a mean and needn't be a level. Weight in a distant band can pull a mark far out, and the centre too.", "Densities of states are of both spins, and are converged to about 5%, except beside narrow peaks and in dips. Those at the Fermi level are averaged over about 0.1 eV, so beside a steep edge they take in its tail.", "The rest of the states lies in shells that aren't named, such as most elements' outer s, or in no orbital, as between the atoms. Most metals' empty p shells aren't projected on, so their neighbours' counts and shares take in part of that weight.", "The empty d shell of Sr is projected on for the shares, and not for the counts.", "The d shell of Sr is wide enough to take in part of the neighbours' states, so its weight at the Fermi level can be too high.", "These states are calculated without spin–orbit coupling, which would split Au 5d and Ir 5d."], "caution": "The crystal's structure or ground state is in some doubt; see the notes after the results.", "structure": {"cell": {"a": 17.073, "b": 4.45, "c": 8.796, "beta": 92.83}, "sites": [["Sr", "4i", 0.0631, 0, 0.1816], ["Sr", "4i", 0.2383, 0, 0.8132], ["Sr", "4i", 0.3959, 0, 0.4292], ["Ir", "4i", 0.2274, 0, 0.4631], ["Au", "4i", 0.3994, 0, 0.0673]], "relaxed_in": "r²SCAN", "starting_structure": "a calculated one from the Alexandria database"}, "values": {"filled_shells": {"Ir 5d": {"electrons_per_atom": 8.4, "centre_eV": -2.7, "lower_mark_eV": -4.7, "upper_mark_eV": -0.9}, "Au 5d": {"electrons_per_atom": 9.9, "centre_eV": -4.55, "lower_mark_eV": -4.7, "upper_mark_eV": -4.3}}, "states_at_the_fermi_level_per_eV_per_atom": 0.59, "mean_states_per_eV_per_atom_in_ranges_from_the_fermi_level": {"−1.5 to 0 eV": 0.6, "−0.3 to 0 eV": 0.64, "0 to 0.3 eV": 0.73, "0 to 1.5 eV": 0.82}, "shares_at_the_fermi_level_percent": {"Sr 4d": 55, "Ir 5d": 16, "Au 5d": 1, "the rest": 29}, "states_at_the_fermi_level_per_eV_per_atom_of_its_element": {"Sr 4d": 0.53, "Ir 5d": 0.46, "Au 5d": 0.022}}, "ground_state": {"method": "r²SCAN", "program": "our DFT code", "energy_above_hull_meV_per_atom": 69, "magnetic_order": "antiferromagnetic", "kind_of_order_is_decided_in_this_method": false}, "notes_on_the_results": {"notes": ["Within 1.5 eV of the Fermi level the density of states, per eV and atom and averaged over about 0.1 eV, is highest (0.98) at the upper end of that range. Within 1.5 eV of the Fermi level it is lowest (0.45) at −0.70 eV.", "The remaining notes are on the crystal's structure and ground state.", "The magnetic order is undecided, since the lowest states are too close to rank with confidence. DFT often gives a metal weak moments that the real one lacks, so this one's may not be real.", "Spin–orbit coupling takes the ground state's largest spin moment from 0.26 to 0.17 μB."]}, "run_times": {"this_property": ["Our DFT code, r²SCAN single point with density of states, 2 runs (20 atoms, 192 k-points, 900-point k-mesh for the density of states, spin-polarised): 12 to 13 min each on 16 vCPUs (AMD EPYC).", "Of these, the runs added for the analysis of the shells (methods run: r²SCAN) used 3.2 vCPU-hours.", "Of these, the runs added for the analysis of the Fermi level (methods run: r²SCAN) used 3.4 vCPU-hours.", "A calculation may also rest on runs that weren't added for it."]}}